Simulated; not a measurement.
{"title": "A matched pair for the selective deposition of SiO₂: Si(OH)(OtBu)₃, with aniline as the inhibitor, on W(110) and on SiO₂", "precursor": "Si(OH)(OtBu)₃ [tris(tert-butoxy)(hydroxy)silane]", "inhibitor": "aniline", "co-reactant": "H₂O [water]", "series": ["Selective deposition: Si(OH)(OtBu)₃ [tris(tert-butoxy)(hydroxy)silane], after aniline, on two surfaces. The first is each member in turn, and the second is amorphous SiO₂ with 4.1 OH per nm²", "Selective deposition: each precursor, after aniline, on two surfaces. The first is bare W(110), and the second is amorphous SiO₂ with 4.1 OH per nm²"], "method": "Plane-wave PAW DFT, on periodic slabs. Learned potentials quenched any glass and proposed the poses and paths, and r²SCAN+rVV10 refined the lowest, so it gives the structures, bond lengths and charges. The other functionals' energies are single points on those structures, with hybrids only where the slab has a gap. A lower pose or path may exist, and only a few sorts of first reaction were searched. On a layer those were up to three sorts at what is left of the surface, and one attack on the inhibitor.", "known_errors": "Such calculations failed our test of whether they predict a measured selectivity. A kinetic rule, which we fixed beforehand, turned their energies into a call of growth on one surface, on the other, or with no selectivity. It was right for 22 of 50 published cases (44%), where always saying “no selectivity” is right for 25. Of the 25 selective cases it got 6 and had 3 backwards, and it called 9 of the other 25 selective. Where all the functionals agreed it was right for 19 of 38. On 24 further cases it got 11, as does that same guess. This tests the slabs, the energies and that rule together, and says nothing of any one energy's accuracy. The simpler comparisons of rates that are given here weren't tested themselves, and neither they nor the methods' agreement should be read as a forecast of whether or where a film grows. Each surface is one small, ideal patch, which is taken to stay as it is. A rate is that of the most reactive site that was found, however scarce, so a face with few such sites can seem as reactive as one with many. Steps, grain boundaries, dirt, later reactions, the precursor's decomposition in the gas and the growth of nuclei are left out, so a ratio of first steps' rates isn't a film's selectivity. This method's transition states missed our check against measurements: r²SCAN+rVV10 put 18 of 19, mostly of small molecules on silicon and metals, lower against the gas than experiments do, and was off by 0.38 eV on average (76% of their mean size, or 3.7 decades in a rate at 250 °C), and rev-vdW-DF2 by 0.30 eV (59%). A second check judged r²SCAN+rVV10's mean errors by pass marks that we fixed beforehand. Its measurements are mostly of small molecules, and its desorptions mostly of weakly bound ones, near 200 K. The 55 free-energy barriers to desorption from metals were 22% off, mostly too high, which passes, but is no better than guessing one value for all (rev-vdW-DF2 was 30% off, mostly too low, and misses). Without Au and Ag r²SCAN+rVV10's error is 32%, which would miss. The 31 on bare oxides and graphite were 18% off, which passes (rev-vdW-DF2 was 29% off, and misses). The 20 prefactors of desorption were 1.5 decades off, mostly too high, which only just passes, but is no better than guessing one value for all. The 16 free-energy barriers to a first reaction on metals were 26% off, mostly too low, which misses (rev-vdW-DF2 was 26% off, mostly too low, and misses). The 14 free-energy barriers to a layer's decomposition on metals were 51% off, mostly too high, which misses, and is no better than guessing one value for all (rev-vdW-DF2 was 50% off, and misses). The worst was four times too high, in a perfect layer that left its fragments no free site, and 3 more layers gave no value. The 10 chances that a precursor reacts at a collision were 4.2 decades off, too high in 8, which misses, and is no better than guessing one value for all (rev-vdW-DF2 was 4.0 decades off, too high in 8, and misses). About half of those references are our estimates from the dose that saturates a face, whereas the calculation is for its best site. The 12 chances that H₂ or CH₄ reacts at a collision with a metal were 1.6 decades off, too high in 12, which passes (rev-vdW-DF2 was 1.0 decades off, too high in 10, and passes). The 43 full layers' densities were 27% off, which misses. On metals the outcome was right for 42 of 43 molecules that react on heating, and 18 of 27 that leave whole, which misses. Another 5 of its slowest cases hadn't ended. No rate was checked for a precursor of Mo, Ru or Hf, on a native oxide, or for any precursor on a layer. The SiO₂ slab isn't in its lowest form. The values here count from the slab as it was prepared, unless they say otherwise.", "definitions": "Energies are electronic ones, in eV, with no zero-point term. A binding energy, a top and a reaction energy count from the surface and the molecule apart, and are negative where they lie lower. A reaction's top is its highest saddle, or what stands in for one, and its products may lie higher still. Its barrier is that top above the whole molecule's bound state, as it's given. No barrier was searched between that state and the gas or a path's start, so the desorption barrier is taken as the binding's size. A reaction's values are those of the site where its path was followed, and its product may lie lower at another. A table of the fastest reaction's rates takes each method's own fastest at each temperature. But on a layer each reaction's way in from the gas was followed too, and gives the top where it's the harder step. A layer's loss counts from the intact layer, with any co-reactant apart. It's that of one of the better-held molecules, so a weaker one may go sooner, and the last ones later. A method that has no value for it is given r²SCAN+rVV10's in the fates. Those and the uptakes are a freshly dosed layer's, before any co-reactant. A star marks what is bound to the surface, and ·H a molecule or ligand that has taken up a hydrogen.", "rates": {"about": "Rates are by transition-state theory, from each named method's energies on r²SCAN+rVV10's structures, with a value for each temperature. The spread is the range of the methods' logarithms. rev-vdW-DF2 and optB88-vdW are close kin, so their agreement shows little. Gases are ideal, with their translation, rigid rotation, symmetry number and spin. Calculated vibrations are r²SCAN+rVV10's harmonic ones, of the whole molecule and of the surface's light atoms that it engages. A small imaginary one counts as real, and any under 50 cm⁻¹ is raised to that. Estimated vibrations come from a rule of ours, which turns a gas's rigid motions into soft vibrations and is fitted to calculated ones, so their prefactors are only typical ones. On 919 calculated states, most of them outside that fit, it misses the free energy's thermal part by 12% on average (about 13-fold in a rate at 280 °C), and by far more with bulky ligands, so it's shifted to match a like calculated state where there is one. For a bulky precursor that is bonded or reacting on an insulator's layer, that shift instead comes from fits of ours to how tightly its structure is held, made on about 4,000 calculated states. With each face left out in turn, they miss those states' thermal part by 5% on average (about threefold in a rate at 250 °C). They're less sure in the most crowded states, and at a top that is no saddle. On a conductor's layer the same fits are used, and are less sure, since they were made on insulators. They're corrected there by half of their mean miss on the clean face, for that precursor or else for others. Every site is taken to cover 0.2 nm², to match the calculated one, to ignore its neighbours and to trap each molecule that strikes it while it's empty. Desorption follows from that by detailed balance. “At once” marks a constant over kT/h, about 10¹³ s⁻¹, where this theory fails and no spread is given. A reaction's rate is how fast an unreacted site is converted for good, if that were its only reaction. A product can fall back until its by-product leaves, or until a further step uses it up, which is assumed to take a second. Only the time that a site spends unreacted is counted, so a rate can exceed that step's. A layer's group that leaves as a molecule counts as lost only once it's in the gas. An H atom that splits off an arriving molecule on a metal is assumed not to return. The rate includes the wait for a molecule, so it can't exceed the collisions, and methods that all reach that limit may still differ on the barrier. Tunnelling, other conformers and a weakly bound molecule's free gliding are left out, so the spread isn't the whole error. These are single steps on an ideal face, and not rates of growth.", "celsius": [150, 250, 350], "pressures_Pa": {"precursor": 10, "inhibitor": 100, "co-reactant": 100}}, "surfaces": {"W(110)": {"is": "bare W(110)", "work_function_eV": {"r²SCAN+rVV10": 4.99}}, "SiO₂": {"is": "amorphous SiO₂ with 4.1 OH per nm²", "note": "This is one patch of 1.5 nm² of one glass, whose sites differ from each other and from other patches'. It has strained small rings, and hollows about 5 Å deep.", "slab's_band_edges_from_the_vacuum_eV": {"r²SCAN+rVV10": {"highest_filled": -8.15, "lowest_empty": -1.93}, "HSE06-D3(BJ)": {"highest_filled": -9.09, "lowest_empty": -1.75}}}}, "precursor_on_the_clean_surfaces": {"W(110)": {"cell": "1.13 nm², 64 atoms before the gas, 3×3 k-points and 540 eV", "doubts": ["Some of these results are doubtful; see the notes after them."], "whole_molecule": {"held_by": "2 bonds between its Si and the face's W and 4 bonds between its O and the face's W", "shortest_distances_Å": {"its Si to the face's W": 2.66, "its O to the face's W": 2.16}, "its_most_stretched_bond": "Si–O, by 22%", "bader_charge_of_the_bound_molecule_e": -1.03, "binding_energy_eV": {"r²SCAN+rVV10": -2.05, "rev-vdW-DF2": -1.57, "optB88-vdW": -1.61, "spread": "0.48 eV (23%)"}, "vibrations": "calculated", "desorption": {"log10_prefactor_per_second_at_250_C": 20.9, "log10_rate_constant_per_second": {"r²SCAN+rVV10": [-3.9, 0.8, 4.0], "rev-vdW-DF2": [1.8, 5.5, 7.9], "optB88-vdW": [1.3, 5.1, 7.6], "spread": [5.7, 4.7, 3.9]}}}, "fastest_reaction_by_r²SCAN+rVV10_at_250_C": {"equation": "Si(OH)(OtBu)₃ → Si(OH)(OtBu)₂* + OtBu*", "doubts": ["Some of these results are doubtful; see the notes after them."], "sort": "scission of its Si–OtBu bond", "lengths_at_its_top_Å": {"Si–O, parting": 1.96}, "bader_charge_of_the_gas's_atoms_at_its_end_e": -1.26, "reaction_energy_eV": {"r²SCAN+rVV10": -3.33, "rev-vdW-DF2": -2.8, "optB88-vdW": -2.87, "spread": "0.53 eV (16%)"}, "vibrations": "calculated and estimated", "log10_prefactor_per_second_at_250_C": 12.8, "notes_on_the_results": {"doubts": ["On its path the molecule comes near its periodic image, so the values include that contact.", "Its reaction energy is that of a lower form of the product, to which no way was calculated."]}}, "other_reactions": [{"equation": "Si(OH)(OtBu)₃ → Si(OtBu)₃* + OH*", "doubts": ["Some of these results are doubtful; see the notes after them."], "r²SCAN+rVV10": {"reaction_energy_eV": -2.61}, "notes_on_the_results": {"doubts": ["On its path the molecule comes near its periodic image, so the values include that contact."]}}, {"equation": "Si(OH)(OtBu)₃ → C₁₂H₂₇O₄Si* + H*, by C–H scission", "doubts": ["Some of these results are doubtful; see the notes after them."], "r²SCAN+rVV10": {"reaction_energy_eV": -2.7}, "notes_on_the_results": {"doubts": ["On its path the molecule comes near its periodic image, so the values include that contact."]}}], "notes_on_the_results": {"doubts": ["The bound molecule comes within 2.5 Å of its periodic image, so its energy includes that contact.", "The bound molecule has a bond far longer than in the gas (Si–O, by 22%), so it's only loosely called whole."]}}, "SiO₂": {"cell": "1.45 nm², 101 atoms before the gas, 1×1 k-points and 540 eV", "whole_molecule": {"held_by": "2 hydrogen bonds between its O and the face's H", "shortest_distances_Å": {"its O to the face's H": 1.61}, "bader_charge_of_the_bound_molecule_e": 0.08, "binding_energy_eV": {"r²SCAN+rVV10": -1.54, "rev-vdW-DF2": -1.44, "optB88-vdW": -1.87, "HSE06-D3(BJ)": -1.63, "ωB97M-V": -1.57, "spread": "0.43 eV (28%)"}, "vibrations": "calculated", "desorption": {"log10_prefactor_per_second_at_250_C": 19.8, "log10_rate_constant_per_second": {"r²SCAN+rVV10": [2.5, 5.8, 8.0], "rev-vdW-DF2": [3.6, 6.7, 8.8], "optB88-vdW": [-1.4, 2.7, 5.4], "HSE06-D3(BJ)": [1.4, 4.9, 7.3], "ωB97M-V": [2.2, 5.6, 7.8], "spread": [5.0, 4.0, 3.4]}}}, "fastest_reaction_by_r²SCAN+rVV10_at_250_C": {"equation": "Si(OH)(OtBu)₃ → C₁₂H₂₇O₄Si* + H*, by O–H scission, opening one of the face's Si–O bonds", "doubts": ["Some of these results are doubtful; see the notes after them."], "sort": "scission of its O–H bond", "lengths_at_its_top_Å": {"O–H, parting": 1.16, "O–Si, parting": 1.85, "H–O, forming": 1.24, "O–Si, forming": 1.78}, "bader_charge_of_the_gas's_atoms_at_its_end_e": -0.14, "reaction_energy_eV": {"r²SCAN+rVV10": -1.61, "rev-vdW-DF2": -1.4, "optB88-vdW": -1.84, "HSE06-D3(BJ)": -1.61, "ωB97M-V": -1.69, "spread": "0.44 eV (27%)"}, "vibrations": "calculated", "log10_prefactor_per_second_at_250_C": 12.6, "notes_on_the_results": {"doubts": ["By r²SCAN+rVV10 at 250 °C its product mostly falls back, so its rate rests on the assumed further step, and would be higher if that is quicker.", "Its reaction energy is that of a lower form of the product, to which no way was calculated."]}}, "other_reactions": [{"equation": "O–H* + Si(OH)(OtBu)₃ → O–Si(OH)(OtBu)₂* + tBuOH", "r²SCAN+rVV10": {"reaction_energy_with_the_by_product_in_the_gas_eV": -1.13}}, {"equation": "OH* + Si(OH)(OtBu)₃ → C₁₂H₂₇O₄Si* + H₂O", "r²SCAN+rVV10": {"reaction_energy_with_the_by_product_in_the_gas_eV": -0.79, "the_same_with_the_product_settled_to_a_lower_form_which_the_rates_do_not_use_eV": -0.9}}, {"equation": "O–H* + Si(OH)(OtBu)₃ → O–Si(OtBu)₃* + H₂O", "r²SCAN+rVV10": {"reaction_energy_with_the_by_product_in_the_gas_eV": -1.06}}]}}, "inhibitor_on_the_clean_surfaces": {"W(110)": {"cell": "1.13 nm², 64 atoms before the gas, 3×3 k-points and 510 eV", "whole_molecule": {"held_by": "10 bonds between its C and the face's W and 1 bond between its N and the face's W", "shortest_distances_Å": {"its C to the face's W": 2.19, "its N to the face's W": 2.28}, "its_most_stretched_bond": "C–C, by 6%", "bader_charge_of_the_bound_molecule_e": -1.12, "binding_energy_eV": {"r²SCAN+rVV10": -3.68, "rev-vdW-DF2": -3.2, "optB88-vdW": -2.91, "spread": "0.77 eV (21%)"}, "vibrations": "calculated", "desorption": {"log10_prefactor_per_second_at_250_C": 19.5, "log10_rate_constant_per_second": {"r²SCAN+rVV10": [-24.6, -16.1, -10.4], "rev-vdW-DF2": [-18.8, -11.5, -6.5], "optB88-vdW": [-15.3, -8.7, -4.2], "spread": [9.3, 7.4, 6.2]}}}, "fastest_reaction_by_r²SCAN+rVV10_at_250_C": {"equation": "aniline → NHPh* + H*, by N–H scission", "doubts": ["Some of these results are doubtful; see the notes after them."], "sort": "scission of its N–H bond", "lengths_at_its_top_Å": {"N–H, parting": 1.38}, "bader_charge_of_the_gas's_atoms_at_its_end_e": -1.82, "reaction_energy_eV": {"r²SCAN+rVV10": -3.94, "rev-vdW-DF2": -3.4, "optB88-vdW": -3.14, "spread": "0.80 eV (20%)"}, "vibrations": "calculated", "log10_prefactor_per_second_at_250_C": 13.5, "notes_on_the_results": {"doubts": ["By r²SCAN+rVV10 at 250 °C its H could return within a second, so its rate holds only if that H is carried off.", "Its reaction energy is that of a lower form of the product, to which no way was calculated."]}}, "other_reactions": [{"equation": "aniline → C₆H₆N* + H*, by C–H scission", "r²SCAN+rVV10": {"reaction_energy_eV": -3.82}}]}, "SiO₂": {"cell": "1.45 nm², 101 atoms before the gas, 1×1 k-points and 540 eV", "whole_molecule": {"held_by": "1 hydrogen bond between its N and the face's H", "shortest_distances_Å": {"its N to the face's H": 1.73}, "bader_charge_of_the_bound_molecule_e": 0.11, "binding_energy_eV": {"r²SCAN+rVV10": -1.13, "rev-vdW-DF2": -1.03, "optB88-vdW": -1.3, "HSE06-D3(BJ)": -1.16, "ωB97M-V": -1.17, "spread": "0.27 eV (24%)"}, "vibrations": "calculated", "desorption": {"log10_prefactor_per_second_at_250_C": 17.4, "log10_rate_constant_per_second": {"r²SCAN+rVV10": [5.1, 7.5, 9.0], "rev-vdW-DF2": [6.3, 8.5, 9.9], "optB88-vdW": [3.1, 5.8, 7.7], "HSE06-D3(BJ)": [4.7, 7.2, 8.8], "ωB97M-V": [4.7, 7.1, 8.7], "spread": [3.2, 2.7, 2.2]}}}, "fastest_reaction_by_r²SCAN+rVV10_at_250_C": {"equation": "OH* + aniline → NHPh* + H₂O", "doubts": ["Some of these results are doubtful; see the notes after them."], "sort": "condensation of its N–H with the face's O–H group", "lengths_at_its_top_Å": {"N–H, parting": 1.34, "O–H, parting": 1.34, "Si–N, forming": 1.85, "H–O, forming": 1.18}, "desorption_barrier_of_the_by_product_eV": {"r²SCAN+rVV10": 0.5, "rev-vdW-DF2": 0.38, "optB88-vdW": 0.46, "HSE06-D3(BJ)": 0.39, "ωB97M-V": 0.47, "spread": "0.12 eV (24%)"}, "vibrations": "calculated", "log10_prefactor_per_second_at_250_C": 11.8, "notes_on_the_results": {"doubts": ["An approximate top stands in for its transition state, so its rate is rough.", "Its top is a saddle that a separate search of ours found, and wasn't converged again here."]}}, "other_reactions": [{"equation": "aniline → NHPh* + H*, by N–H scission, opening one of the face's Si–O bonds", "r²SCAN+rVV10": {"reaction_energy_eV": -0.46}, "notes_on_the_results": {"doubts": ["At 250 °C its product mostly falls back."]}}]}}, "inhibitor_layers": {"W(110)": {"form": "a layer of C₆H₆N from aniline, held by N–W and C–W bonds (aniline → C₆H₆N* + ½ H₂)", "molecules_in_the_cell": 4, "molecules_per_nm2": 2.7, "height_Å": 3.5, "bonds_to_the_face": {"N–W": {"for_each_molecule": 2.0, "mean_Å": 2.21}, "C–W": {"for_each_molecule": 6.0, "mean_Å": 2.4}}, "share_of_the_face_hidden_from_above": 0.9, "widest_opening_from_above_Å": 1.9, "widest_opening_with_one_missing_Å": 4.2, "energy_of_adding_the_first_eV": {"r²SCAN+rVV10": -3.16, "rev-vdW-DF2": -2.84, "optB88-vdW": -2.62, "spread": "0.54 eV (17%)"}, "loss_by_H₂O": {"equation": "C₆H₆N* + H₂O → aniline + OH*", "doubts": ["Some of these results are doubtful; see the notes after them."], "note": "In r²SCAN+rVV10 its top is crossed far faster than this, and the rate is set by the escape of what leaves.", "vibrations": "calculated", "notes_on_the_results": {"doubts": ["The layer is crowded, in that its weakest molecule gains 1.6 eV less than a lone one in r²SCAN+rVV10. Any one molecule's loss can relieve that, so a fast loss may only thin the layer."]}}}, "SiO₂": {"form": "a layer of C₆H₆N from aniline, held by N–Si bonds, in place of some of the face's OH (aniline + OH* → C₆H₆N* + H₂O)", "molecules_in_the_cell": 5, "molecules_per_nm2": 3.4, "height_Å": 3.9, "bonds_to_the_face": {"N–Si": {"mean_Å": 1.7}}, "hydrogen_bonds": {"the face's O–H to its N": {"for_each_molecule": 0.2, "mean_Å": 1.78}, "its N–H to the face's O": {"for_each_molecule": 0.2, "mean_Å": 2.17}}, "share_of_the_face_hidden_from_above": 0.81, "widest_opening_from_above_Å": 3.2, "widest_opening_with_one_missing_Å": 4.3, "energy_of_adding_the_first_eV": {"r²SCAN+rVV10": 0.11, "rev-vdW-DF2": 0.12, "optB88-vdW": -0.07, "HSE06-D3(BJ)": -0.05, "ωB97M-V": 0.0, "spread": "0.19 eV (173%)"}, "notes_on_the_results": {"doubts": ["By r²SCAN+rVV10 this form wouldn't be taken up in 100 s at 100 Pa and then stay for a second, between 100 and 300 °C, so the layer may not form.", "At 200 °C, with the inhibitor at 100 Pa and what it gives off at 0.1 Pa, this layer's free energy is about 0.4 eV a cell above that of a layer of 1 molecule, by r²SCAN+rVV10 and a lone molecule's thermal terms. So it would fill only with more of the inhibitor, or less of that gas."]}}}, "precursor_on_a_full_layer": {"W(110)": {"cell": "1.48 nm², with 136 atoms in the slab and its layer, 2×2 k-points and a cutoff of 540 eV", "not_searched": ["The clean face's reaction Si(OH)(OtBu)₃ → C₁₂H₂₇O₄Si* + H*, by C–H scission wasn't searched here."], "whole_molecule": {"held_by": "no bond or hydrogen bond, going by distances", "shortest_distances_Å": {"its H to an inhibitor's H": 1.98}, "height_of_its_Si_above_the_undisturbed_layer's_highest_heavy_atom_Å": 0.4, "bader_charge_of_the_bound_molecule_e": -0.05, "binding_energy_eV": {"r²SCAN+rVV10": -1.13, "rev-vdW-DF2": -0.95, "optB88-vdW": -1.31, "spread": "0.36 eV (32%)"}, "vibrations": "estimated", "desorption": {"log10_prefactor_per_second_at_250_C": 19.7, "log10_rate_constant_per_second": {"r²SCAN+rVV10": [7.5, 9.9, 11.4], "rev-vdW-DF2": [9.7, 11.6, 12.9], "optB88-vdW": [5.4, 8.1, 10.0], "spread": [4.3, 3.5, 2.9]}}}, "fastest_reaction_by_r²SCAN+rVV10_at_250_C": {"equation": "[C₆H₆N]* + Si(OH)(OtBu)₃ → OH* + [C₆H₆N]Si(OtBu)₃*, where the inhibitor's group is in square brackets", "doubts": ["Some of these results are doubtful; see the notes after them."], "sort": "an attack at the N that anchors the inhibitor, with a ligand going to the face's W", "lengths_at_its_top_Å": {"Si–O, parting": 1.73, "Si–N, forming": 2.1}, "reaction_energy_eV": {"r²SCAN+rVV10": -0.69, "rev-vdW-DF2": -0.44, "optB88-vdW": -0.8, "spread": "0.36 eV (52%)"}, "vibrations": "estimated", "log10_prefactor_per_second_at_250_C": 10.2, "notes_on_the_results": {"doubts": ["By r²SCAN+rVV10 at 250 °C its product mostly falls back, so its rate rests on the assumed further step, and would be higher if that is quicker.", "Its saddle wasn't followed down to the reactants and the products."]}}}, "SiO₂": "It wasn't calculated, since this layer isn't shown to stay at any of these temperatures, by any of the methods."}, "precursor_on_a_layer_with_one_molecule_missing": {"W(110)": {"cell": "1.48 nm², with 123 atoms in the slab and its layer, 2×2 k-points and a cutoff of 540 eV", "not_searched": ["The clean face's reaction Si(OH)(OtBu)₃ → C₁₂H₂₇O₄Si* + H*, by C–H scission wasn't searched here."], "whole_molecule": {"held_by": "hydrogen bonding of its O to an inhibitor's H", "shortest_distances_Å": {"its O to an inhibitor's H": 2.23}, "height_of_its_Si_above_the_undisturbed_layer's_highest_heavy_atom_Å": 1.8, "bader_charge_of_the_bound_molecule_e": -0.11, "binding_energy_eV": {"r²SCAN+rVV10": -1.57, "rev-vdW-DF2": -1.34, "optB88-vdW": -1.7, "spread": "0.36 eV (23%)"}, "vibrations": "estimated", "desorption": {"log10_prefactor_per_second_at_250_C": 19.7, "log10_rate_constant_per_second": {"r²SCAN+rVV10": [2.2, 5.6, 7.8], "rev-vdW-DF2": [5.1, 7.9, 9.7], "optB88-vdW": [0.7, 4.4, 6.8], "spread": [4.4, 3.5, 2.9]}}}, "other_reactions": [{"equation": "Si(OH)(OtBu)₃ → Si(OtBu)₃* + OH*", "r²SCAN+rVV10": {"reaction_energy_eV": -0.03}, "notes_on_the_results": {"doubts": ["It rises to its products, with no saddle.", "At 250 °C its product mostly falls back."]}}, {"equation": "Si(OH)(OtBu)₃ → Si(OH)(OtBu)₂* + OtBu*", "r²SCAN+rVV10": {"reaction_energy_eV": 0.15}}]}, "SiO₂": "It wasn't calculated, since this layer isn't shown to stay at any of these temperatures, by any of the methods."}, "comparison": {"about": "These are calculated steps on ideal slabs, and no forecast of whether or where a film grows, even where the methods agree. A rule that we built on such steps called 22 of 50 published cases of selective deposition rightly (44%), where always saying “no selectivity” gets 25. What follows comes from the same states as the rates above. The precursor's uptake is how often an empty site gains it for at least a second. Where the bound molecule stays that long, every collision is assumed to count, less any that a calculated saddle before that state turns back. Otherwise it's the collisions times the chance of its likeliest reaction that leaves its central atom there. It has a range where a product can fall back or carry that atom off, or where the whole molecule, if it ignored its neighbours, would fill most sites but leaves within a second, as the further step that uses that state up takes a second or no time. Where r²SCAN+rVV10 has a by-product leave within that second, its calculated exit is the further step, and gives no range. By our own criterion the inhibitor stays where a lone molecule takes the layer's form within 100 s at 100 Pa, and then can't return to the gas within a second. A form that loses an H to a metal, or an acidic one to a bare metallic nitride's N or a metal's adsorbed O (whose hop to the metal is assumed), stays instead unless it's over 0.2 eV uphill in free energy, with that H adsorbed or gone as H₂ at 0.1 Pa, and always where we lack the H's energy. The layer is then taken to be complete, unless heat removes one of its molecules, or takes one over the top of a scission on a metal (other than a β hydrogen's), within a second, which may only thin it, and the precursor then has no rate. Nor has it where a form that wouldn't last crosses such a top, or loses one of two fragments other than H, sooner than it returns to the gas. Otherwise, where no form stays the surface is taken to be clean, though a few molecules may still break there, and where only another form does, whose layer wasn't calculated, the precursor has no rate. A layer is full by our own cut-off on what a further molecule gains, and a missing molecule's site is as it was before the inhibitor came. Further bonds, cross-links and reactions of a molecule's leftover ligands are left out, and only a few sorts of loss were searched. A form that has given off a by-product is assumed not to return, though on a hydroxylated oxide it might, by taking a neighbouring OH's proton.", "the_inhibitor's_fate": {"W(110)": {"note": "These leave out its decomposition, which has no calculated rate.", "r²SCAN+rVV10": ["stays unless it decomposes", "stays unless it decomposes", "stays unless it decomposes"], "rev-vdW-DF2": ["stays unless it decomposes", "stays unless it decomposes", "stays unless it decomposes"], "optB88-vdW": ["stays unless it decomposes", "stays unless it decomposes", "stays unless it decomposes"]}, "SiO₂": {"r²SCAN+rVV10": ["reacts too slowly to stay", "reacts too slowly to stay", "reacts too slowly to stay"], "rev-vdW-DF2": ["reacts too slowly to stay", "reacts too slowly to stay", "reacts too slowly to stay"], "optB88-vdW": ["reacts too slowly to stay", "reacts too slowly to stay", "reacts too slowly to stay"], "HSE06-D3(BJ)": ["reacts too slowly to stay", "reacts too slowly to stay", "reacts too slowly to stay"], "ωB97M-V": ["reacts too slowly to stay", "reacts too slowly to stay", "reacts too slowly to stay"]}}, "log10_of_the_precursor's_uptake_on_W(110)_over_that_on_SiO₂": {"without the inhibitor": {"r²SCAN+rVV10": ["0.0 to 4.1", "4.7 to 6.1", "5.1 to 6.9"], "rev-vdW-DF2": ["0.0 to 5.4", "5.5 to 7.8", "5.8 to 7.7"], "optB88-vdW": [0.0, "0.0 to 3.9", "2.9 to 4.6"], "spread": [5.4, 5.5, 3.1]}}, "at_250_C": {"the inhibitor": "By r²SCAN+rVV10, on W(110) the inhibitor stays unless it decomposes, and on SiO₂ it reacts too slowly to stay. On W(110) no rate is given for the layer's loss by heat. On SiO₂ the inhibitor would react in about 10^4.9 s, so a longer dose or a slightly lower barrier would leave some of it. On SiO₂ the inhibitor's own barrier is rough, as its top is no saddle.", "without the inhibitor": "By r²SCAN+rVV10, on W(110) the precursor is taken up by reacting (Si(OH)(OtBu)₃ → Si(OH)(OtBu)₂* + OtBu*), at about 10^4 s⁻¹. On SiO₂ the precursor is taken up by reacting (Si(OH)(OtBu)₃ → C₁₂H₂₇O₄Si* + H*, by O–H scission, opening one of the face's Si–O bonds), at about 10^-2 s⁻¹, or at about 10^-1 s⁻¹ if that product, which can fall back, is used up at once. Its calculated uptake is at least tenfold faster on W(110) by r²SCAN+rVV10 and rev-vdW-DF2, but left undecided between the two by optB88-vdW. It's over 1 s⁻¹ on both by optB88-vdW."}}, "run_times": {"about": "Measured hours of all the calculations that this pair draws on, most of which other records share. A card is a GPU.", "programs": ["dft", "dft", "PET-MAD-S 1.6.0", "simple-dftd3 1.7"], "r²SCAN+rVV10": {"core_hours": 1948.6}, "rev-vdW-DF2": {"core_hours": 183.1}, "optB88-vdW": {"core_hours": 195.87}, "HSE06-D3(BJ)": {"core_hours": 34.4, "card_hours": 0.09}, "ωB97M-V": {"core_hours": 108.18, "card_hours": 0.17}, "searches, and other runs": {"core_hours": 718.7, "card_hours": 0.39}}}